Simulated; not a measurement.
{"formula": "LiCa3OsO6", "space_group": "R-3c", "property": "infrared spectrum", "method": {"name": "r²SCAN, from the harmonic vibrations at Γ and the Born charges, with those charges from Berry phases, and with the electronic permittivity in HSE06", "program": "dft", "known_error": "In our tests of r²SCAN on 200 measured infrared and Raman lines of 41 crystals, half of the frequencies were within 1.6% and nine in ten within 7%, soft ones worst, but no intensity was compared with a measurement; none of those tests was on a magnet."}, "notes": ["In our tests HSE06's electronic permittivity was 5% below the measured one in MnO, and 7 to 25% below PBEsol+U's in four oxides.", "By symmetry, the optical modes are 4A1g + 10Eg, seen in Raman spectra alone; 6A2u + 11Eu, seen in infrared spectra alone; and 5A1u + 6A2g, seen in neither.", "Only a few kinds of bond are examined in naming a mode's motion, so it may also stretch others.", "The lines are at their harmonic, transverse frequencies. Stability away from Γ wasn't calculated. Intensities are areas, averaged over directions and for a mole of the formula as it's written. A relative one has the largest as 100, and is null where symmetry forbids the line. Brackets give the direction of the field that is absorbed. Only the main shares of the kinetic energy are given.", "The values leave out spin–orbit coupling.", "The remaining notes are on the crystal's structure and ground state.", "With spin–orbit coupling a gap in r²SCAN is usually too narrow, so it needn't be nearer the real one than the gap without.", "The magnetic orders were compared without spin–orbit coupling, which is strong on Os, and can change which is lowest.", "r²SCAN can choose the wrong magnetic order, or give one to a crystal that really has none."], "caution": "Some of these results are doubtful; see the notes after them.", "structure": {"cell": {"a": 9.254, "c": 10.748}, "sites": [["Li", "6a", 0, 0, 0.25], ["Ca", "18e", 0.3542, 0, 0.25], ["Os", "6b", 0, 0, 0], ["O", "36f", 0.0288, 0.1847, 0.3937]], "relaxed_in": "r²SCAN", "starting_structure": "a measured one from the Crystallography Open Database"}, "values": {"infrared_active_lines": 17, "strongest_line_cm-1": 607, "its_intensity_km_per_mol": 1779, "total_intensity_km_per_mol": 9398, "highest_polar_longitudinal_frequency_cm-1": 734, "lines": [{"frequency_cm-1": 125, "symmetry": "Eu (⊥ c)", "relative_intensity": 0, "raman_active": false, "kinetic_energy": "Os 74%", "motion": "shifts OsO₆ groups"}, {"frequency_cm-1": 131, "symmetry": "A1u", "relative_intensity": null, "raman_active": false, "kinetic_energy": "Os 73%", "motion": "shifts OsO₆ groups"}, {"frequency_cm-1": 142, "symmetry": "A2u (∥ c)", "relative_intensity": 0, "raman_active": false, "kinetic_energy": "Ca 69%, Os 18%"}, {"frequency_cm-1": 157, "symmetry": "Eg", "relative_intensity": null, "raman_active": true, "kinetic_energy": "O 53%, Li 25%, Ca 22%"}, {"frequency_cm-1": 165, "symmetry": "Eu (⊥ c)", "relative_intensity": 0, "raman_active": false, "kinetic_energy": "Ca 83%"}, {"frequency_cm-1": 168, "symmetry": "A1g", "relative_intensity": null, "raman_active": true, "kinetic_energy": "Ca 88%"}, {"frequency_cm-1": 169, "symmetry": "Eu (⊥ c)", "relative_intensity": 18, "raman_active": false, "kinetic_energy": "Li 44%, Ca 27%, Os 19%"}, {"frequency_cm-1": 174, "symmetry": "Eg", "relative_intensity": null, "raman_active": true, "kinetic_energy": "O 74%, Ca 25%", "motion": "turns OsO₆ groups"}, {"frequency_cm-1": 178, "symmetry": "A2g", "relative_intensity": null, "raman_active": false, "kinetic_energy": "O 67%, Ca 31%", "motion": "turns OsO₆ groups"}, {"frequency_cm-1": 181, "symmetry": "Eg", "relative_intensity": null, "raman_active": true, "kinetic_energy": "O 58%, Ca 35%"}, {"frequency_cm-1": 190, "symmetry": "A2g", "relative_intensity": null, "raman_active": false, "kinetic_energy": "Ca 67%, O 33%"}, {"frequency_cm-1": 207, "symmetry": "A2u (∥ c)", "relative_intensity": 2, "raman_active": false, "kinetic_energy": "Ca 70%"}, {"frequency_cm-1": 219, "symmetry": "Eg", "relative_intensity": null, "raman_active": true, "kinetic_energy": "Ca 69%, Li 21%"}, {"frequency_cm-1": 228, "symmetry": "A1g", "relative_intensity": null, "raman_active": true, "kinetic_energy": "O 89%", "motion": "turns OsO₆ groups"}, {"frequency_cm-1": 234, "symmetry": "Eu (⊥ c)", "relative_intensity": 64, "raman_active": false, "kinetic_energy": "Ca 48%, O 28%, Li 19%"}, {"frequency_cm-1": 235, "symmetry": "A1u", "relative_intensity": null, "raman_active": false, "kinetic_energy": "Ca 74%, O 17%"}, {"frequency_cm-1": 240, "symmetry": "Eg", "relative_intensity": null, "raman_active": true, "kinetic_energy": "Ca 83%"}, {"frequency_cm-1": 261, "symmetry": "Eu (⊥ c)", "relative_intensity": 26, "raman_active": false, "kinetic_energy": "Ca 70%, O 25%"}, {"frequency_cm-1": 261, "symmetry": "A2u (∥ c)", "relative_intensity": 4, "raman_active": false, "kinetic_energy": "O 78%, Ca 22%", "motion": "bends OsO₆ groups"}, {"frequency_cm-1": 266, "symmetry": "A2g", "relative_intensity": null, "raman_active": false, "kinetic_energy": "Ca 95%"}, {"frequency_cm-1": 281, "symmetry": "Eu (⊥ c)", "relative_intensity": 10, "raman_active": false, "kinetic_energy": "O 93%", "motion": "bends OsO₆ groups"}, {"frequency_cm-1": 295, "symmetry": "A2u (∥ c)", "relative_intensity": 77, "raman_active": false, "kinetic_energy": "O 65%, Li 25%", "motion": "bends OsO₆ groups"}, {"frequency_cm-1": 306, "symmetry": "Eg", "relative_intensity": null, "raman_active": true, "kinetic_energy": "Ca 63%, Li 26%"}, {"frequency_cm-1": 319, "symmetry": "A1u", "relative_intensity": null, "raman_active": false, "kinetic_energy": "O 90%", "motion": "bends OsO₆ groups"}, {"frequency_cm-1": 323, "symmetry": "A2g", "relative_intensity": null, "raman_active": false, "kinetic_energy": "O 89%", "motion": "bends OsO₆ groups"}, {"frequency_cm-1": 329, "symmetry": "Eu (⊥ c)", "relative_intensity": 46, "raman_active": false, "kinetic_energy": "O 64%, Os 24%", "motion": "bends OsO₆ groups"}, {"frequency_cm-1": 353, "symmetry": "Eu (⊥ c)", "relative_intensity": 5, "raman_active": false, "kinetic_energy": "O 76%", "motion": "bends OsO₆ groups"}, {"frequency_cm-1": 356, "symmetry": "Eg", "relative_intensity": null, "raman_active": true, "kinetic_energy": "O 98%", "motion": "bends OsO₆ groups"}, {"frequency_cm-1": 396, "symmetry": "Eu (⊥ c)", "relative_intensity": 25, "raman_active": false, "kinetic_energy": "O 76%", "motion": "bends OsO₆ groups"}, {"frequency_cm-1": 401, "symmetry": "A1g", "relative_intensity": null, "raman_active": true, "kinetic_energy": "O 100%", "motion": "bends OsO₆ groups"}, {"frequency_cm-1": 405, "symmetry": "Eg", "relative_intensity": null, "raman_active": true, "kinetic_energy": "O 91%", "motion": "bends OsO₆ groups"}, {"frequency_cm-1": 415, "symmetry": "A2g", "relative_intensity": null, "raman_active": false, "kinetic_energy": "Li 83%"}, {"frequency_cm-1": 425, "symmetry": "A2u (∥ c)", "relative_intensity": 8, "raman_active": false, "kinetic_energy": "Li 64%, O 26%"}, {"frequency_cm-1": 426, "symmetry": "A1u", "relative_intensity": null, "raman_active": false, "kinetic_energy": "O 86%", "motion": "bends OsO₆ groups"}, {"frequency_cm-1": 550, "symmetry": "A2u (∥ c)", "relative_intensity": 91, "raman_active": false, "kinetic_energy": "O 85%", "motion": "stretches Os–O antisymmetrically"}, {"frequency_cm-1": 551, "symmetry": "Eu (⊥ c)", "relative_intensity": 50, "raman_active": false, "kinetic_energy": "O 92%", "motion": "stretches Os–O antisymmetrically"}, {"frequency_cm-1": 606, "symmetry": "A1u", "relative_intensity": null, "raman_active": false, "kinetic_energy": "O 93%", "motion": "stretches Os–O antisymmetrically"}, {"frequency_cm-1": 607, "symmetry": "Eu (⊥ c)", "relative_intensity": 100, "raman_active": false, "kinetic_energy": "O 90%", "motion": "stretches Os–O antisymmetrically"}, {"frequency_cm-1": 631, "symmetry": "Eg", "relative_intensity": null, "raman_active": true, "kinetic_energy": "O 100%", "motion": "stretches Os–O antisymmetrically"}, {"frequency_cm-1": 666, "symmetry": "Eg", "relative_intensity": null, "raman_active": true, "kinetic_energy": "O 98%", "motion": "stretches Os–O antisymmetrically"}, {"frequency_cm-1": 720, "symmetry": "A2g", "relative_intensity": null, "raman_active": false, "kinetic_energy": "O 99%", "motion": "stretches Os–O symmetrically"}, {"frequency_cm-1": 744, "symmetry": "A1g", "relative_intensity": null, "raman_active": true, "kinetic_energy": "O 100%", "motion": "stretches Os–O symmetrically"}]}, "ground_state": {"method": "r²SCAN", "program": "dft", "energy_above_hull_meV_per_atom": 0, "magnetic_order": "antiferromagnetic"}, "notes_on_the_results": {"notes": ["The second strongest line, at 550 cm⁻¹, is 91% as strong as the strongest, so a small error could make them change places.", "The Born charges, as means over directions and each element's atoms, are 0.99 for Li, 2.59 for Ca, 5.12 for Os and −2.31 for O. A line's dipole needn't follow from the mean Born charges, since their principal values run from 0.66 to 1.64 for Li, from 2.11 to 3.05 for Ca and from −3.74 to −1.56 for O.", "The remaining notes are on the crystal's structure and ground state.", "Without a U, the gap in r²SCAN of a compound with moments on an open d shell can be several times too narrow."]}, "run_times": {"this_property": ["r²SCAN finite-difference Γ-point phonons with their ground state (22 atoms, 108 k-points, spin-polarised): 4.9 min on 16 vCPUs (AMD EPYC).", "r²SCAN single point with Berry-phase polarisation, 13 runs (22 atoms, 6×6×6 k-mesh, spin-polarised): 13 to 71 s each on 16 vCPUs (AMD EPYC), summing to 10 min.", "HSE06 single point (22 atoms, 32 k-points, spin-polarised): 36 s on 16 vCPUs (AMD EPYC).", "HSE06 DFPT permittivity and Born charges with their ground state (22 atoms, 32 k-points, further k-points of its own for the field's response, spin-polarised): 3.8 min on 32 vCPUs (AMD EPYC).", "Together these used 6.3 vCPU-hours."]}}